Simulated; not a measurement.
{"formula": "Ti2CoPt9", "space_group": "P4/mmm", "property": "Bader charges", "method": {"name": "r²SCAN, with Bader's analysis of the density", "program": "our DFT code", "known_error": "In our tests on over 100 crystals, our DFT code's and VASP's mean charges of an element differed by 0.01 e in the median, and by about 0.3 e at most, in perchlorates, where our DFT code's match a calculation with all the electrons."}, "notes": ["Sites are numbered by element in the order of the structure's list, and are given only where an element's atoms differ by 0.05 e or more.", "A Bader charge is not an oxidation state: in a salt it's usually smaller, and in an alloy it also counts how the atoms share the space.", "Our own script averages the atoms' charges, and gives any maximum of the density on a bond between two like atoms of a non-metal or metalloid to those atoms.", "Electrons between the atoms, as in an electride, count as an atom's unless the density has a maximum there.", "The values leave out spin–orbit coupling.", "The remaining notes are on the crystal's structure and ground state.", "r²SCAN can give a metal moments that are too large, or that the real one lacks, and can choose the wrong order."], "caution": "The crystal's structure or ground state is in some doubt; see the notes after the results.", "values": {"mean_charges_e": {"Ti": 1.7, "Co": 0.77, "Pt": -0.46}, "charges_of_unlike_sites_e": {"Pt1": -0.33, "Pt2": -0.53, "Pt3": -0.53, "Pt4": -0.43}, "mean_basin_volumes_Å3": {"Ti": 8.7, "Co": 10.1, "Pt": 16.8}}, "structure": {"cell": {"a": 3.907, "c": 11.696}, "sites": [["Ti", "2g", 0, 0, 0.3271], ["Co", "1a", 0, 0, 0], ["Pt", "1c", 0.5, 0.5, 0], ["Pt", "2e", 0, 0.5, 0.5], ["Pt", "2h", 0.5, 0.5, 0.3339], ["Pt", "4i", 0, 0.5, 0.1676]], "relaxed_in": "r²SCAN", "starting_structure": "a calculated one from the Alexandria database"}, "ground_state": {"method": "r²SCAN", "program": "our DFT code", "energy_above_hull_meV_per_atom": 0, "magnetic_order": "antiferromagnetic", "kind_of_order_is_decided_in_this_method": false}, "notes_on_the_results": {"notes": ["The remaining notes are on the crystal's structure and ground state.", "The magnetic order is undecided, since the states that were compared may fill their orbitals differently.", "In its magnetic order, a distortion shifts atoms by up to 0.02 Å, which is averaged out in the structure that is given."]}, "run_times": {"this_property": ["Our DFT code, r²SCAN single point with Bader charges (24 atoms, 270 k-points, spin-polarised): 79 s on 16 vCPUs (AMD EPYC)."]}}